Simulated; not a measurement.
{"formula": "KLaPdO3", "space_group": "C2/m", "property": "lattice thermal conductivity", "of": {"temperature_K": 600}, "method": {"name": "the phonons' Boltzmann equation with three-phonon, four-phonon and isotope scattering, and wave-like tunnelling between branches, on forces from r²SCAN", "program": "The DFT code, phono3py 4.13 and FourPhonon 1.3, with our own scripts for the force constants", "known_error": "In our tests near 300 K, some in PBEsol, crystals that were too anharmonic for this method or had imaginary modes came out at 0.3 to 4 times the measured value."}, "notes": ["Wavevectors q are in the reciprocal axes of the conventional cell."], "caution": "Some of these results are doubtful; see the notes after them.", "values": {"conductivity_W_per_m_K": null}, "structure": {"cell": {"a": 13.437, "b": 3.987, "c": 7.455, "beta": 105.69}, "sites": [["K", "4i", 0.1415, 0, 0.0654], ["La", "4i", 0.1504, 0, 0.5843], ["Pd", "4i", 0.4935, 0, 0.728], ["O", "4i", 0.0069, 0, 0.3028], ["O", "4i", 0.3338, 0, 0.6375], ["O", "4i", 0.3492, 0, 0.2132]], "relaxed_in": "r²SCAN", "starting_structure": "a measured one from the Crystallography Open Database"}, "ground_state": {"method": "r²SCAN", "program": "dft", "energy_above_hull_meV_per_atom": 0, "magnetic_order": "none"}, "notes_on_the_results": {"notes": ["The conductivity isn't settled, since at 600 K the calculated widths of its phonons are on average 9.8% of their frequencies, and we trust this perturbation theory only up to 8%. The fitted force constants give no imaginary phonon.", "The solution itself came to 2.03 W/(m K), as a mean over directions. That and the figures below may be far off, and count as no values. In our tests, crystals that were too anharmonic mostly came out at 0.4 to 0.9 times their measured conductivities, but CuI at 4 times. The force constants were fitted to the forces in 118 randomly displaced supercells, with Born charges found by perturbation theory with r²SCAN.", "By direction, the solution came to 2.61 W/(m K) along a, 2.63 along b and 0.91 along c, and its principal values are 0.84, 2.63 and 2.63. The lowest lies 5° from the normal to a and b.", "The heat capacity is 2.48 MJ/(m³ K). In displacements as large as classical thermal motion's, the cubic forces are 27% of the harmonic ones. The strongest bonds set that figure, which says little of a loosely held atom. Over all the modes, most of which carry little heat, the phonons' widths are on average 9.8% of their frequencies. Four-phonon collisions make 16% of the scattering of those that carry the heat.", "Half of the heat is carried by phonons below 53 cm⁻¹, and nine tenths below 243, in a spectrum that reaches 696 and whose widest gap runs from 411 to 452. Half is carried by free paths of over 15 nm, in modes that hold 0.57% of the heat capacity. Half is carried by phonons that are faster than 2.9 km/s, and half by those that live longer than 4.5 ps. These medians follow whichever modes still carry the heat, so more scattering can raise them. Those figures are of the mean over directions. In the worst one, half of the heat is carried by modes that hold 0.23% of the heat capacity, and the carriers' velocities have a median component that way of 1.6 km/s, and their lifetimes a median of 5.4 ps. In the best, those are 0.66%, 2.5 km/s and 3.2 ps.", "By frequency, in steps of 100 cm⁻¹ from zero, the shares of the heat are 76, 12, 2, 1, 2, 1 and 5%. By branch, counted from the lowest at each wavevector, the first 6 carry 13, 30, 29, 3, 2 and 1%, and the other 30 together 22%.", "These are the 8 modes with the largest shares of the heat on this mesh of 910 wavevectors, each with its number of equivalent wavevectors, its frequency, speed and lifetime, and their joint share: branch 2 at q = (1/5, 0, 0), ×2, 16 cm⁻¹, 3.1 km/s, 170 ps, 7.0%; branch 3 at q = (1/5, 1/13, 0), ×4, 49 cm⁻¹, 5.8 km/s, 11 ps, 3.5%; branch 3 at q = (0, 1/13, 0), ×2, 42 cm⁻¹, 6.2 km/s, 12 ps, 2.7%; branch 2 at q = (0, 1/13, 0), ×2, 20 cm⁻¹, 3.0 km/s, 39 ps, 2.1%; branch 3 at q = (0, 1/13, 1/7), ×4, 45 cm⁻¹, 5.5 km/s, 6.6 ps, 1.9%; branch 3 at q = (1/5, 0, 0), ×2, 30 cm⁻¹, 5.8 km/s, 13 ps, 1.9%; branch 3 at q = (1/5, 1/13, −1/7), ×4, 49 cm⁻¹, 5.5 km/s, 6.8 ps, 1.9%; branch 3 at q = (1/5, 0, −1/7), ×2, 31 cm⁻¹, 4.8 km/s, 14 ps, 1.7%. The modes nearest Γ also stand for the longer waves that the mesh misses, so their shares, and those of the lowest frequencies, depend on the mesh. The four-phonon rates are sampled at random, so the lifetime and share of a mode that is scattered mostly that way can be far off.", "It would be 21% higher without four-phonon scattering, the same with one isotope of each element, and the same by relaxation times, which treat every collision as resisting the flow. Tunnelling between modes gives 19% of it, or 0.39 W/(m K), which is left out of the shares of the heat above. Our own correction for the longest sound waves, which phono3py's mesh samples poorly, gives 10% of the conductivity. In grains of 100 nm, whose walls scatter every phonon, it is 1.64 W/(m K), or 81% as much. That includes 0.39 W/(m K) of tunnelling, which was calculated again with the walls' scattering added to the modes' widths. Of the heat in those grains, tunnelling aside, half is carried below 65 cm⁻¹ and nine tenths below 467, and the lowest three branches carry 64%. With tunnelling, the conductivity within such a grain is 1.96 W/(m K) along a, 2.24 along b and 0.77 along c. Tunnelling isn't calculated again for the mean values without four-phonon scattering and with one isotope of each element, but is held at 0.39 W/(m K).", "By the fitted force constants, the lowest optical mode at Γ is 87 cm⁻¹, moving the atoms mostly along b, with 53% of its kinetic energy on La, 23% on K and 17% on Pd; and the lowest mode of the waves that double the cell, at q = (0, 0, 1/2), is 35 cm⁻¹, moving the atoms mostly along b, with 54% of its kinetic energy on La, 31% on Pd and 14% on O. Under 40 cm⁻¹ the fit can be off by tens of cm⁻¹, and can hide a weak instability. A mode can be low because its atoms are heavy, so these shares needn't show which atom is held most loosely.", "At 600 K its phonons are strongly damped. Heat then also shifts their frequencies, which is left out, and can change the value by a third or more.", "A separate calculation of its harmonic spectrum, by frozen waves, found no imaginary mode at its own wavevectors.", "The remaining notes are on the crystal's structure and ground state.", "In our tests on compounds of Rh, Ir, Pd, Pt or Au with oxygen or a halogen, so narrow a gap in r²SCAN was typically 45 to 65% narrower than HSE06's, which may itself be too wide."]}, "run_times": {"this_property": ["Drawing of randomly displaced supercells: 2 s on 4 vCPUs (AMD EPYC).", "r²SCAN single point, 96 runs: from 8 s (48 atoms, 2×2×2 k-mesh) to 36 s (60 atoms, 3×3×3 k-mesh) on 16 vCPUs (AMD EPYC), summing to 22 min.", "r²SCAN single point, 26 runs (36 atoms): from 20 s (2×2×2 k-mesh) to 35 s (12 k-points) on 4 vCPUs (AMD EPYC), summing to 12 min.", "r²SCAN DFPT permittivity and Born charges with their ground state (12 atoms, 128 k-points, further k-points of its own for the field's response): 2.0 min on 16 vCPUs (AMD EPYC).", "phono3py and FourPhonon, phonon Boltzmann transport with three-phonon scattering and randomly sampled four-phonon processes, after a fit of force constants to given forces (12 atoms, 910 three-phonon q-points): 6.9 min on 16 vCPUs (AMD EPYC).", "Together these used 9.1 vCPU-hours."]}}